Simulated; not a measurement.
{"formula": "KRa2Ni2F9", "space_group": "R3m", "property": "magnetic ordering temperature, exchange couplings and magnons", "method": {"name": "r²SCAN+U (U = 2.4 eV on Ni) fit to collinear orders' energies, with a classical Monte Carlo", "program": "The DFT code and UppASD 6.0.2", "known_error": "On oxides and fluorides with a U it was mostly too low, and came within a quarter of the measured ordering temperature for 7 of 9 in our first test but only 1 of 11 in a second, where it gave 0.1 to 2 times the measured one, and it was far too high for a ferromagnetic iodide."}, "notes": ["The couplings are from the energies of collinear orders, with the relaxed crystal held. 14 runs were made, in cells of up to 28 atoms. The k-meshes have 24 to 64 points.", "The Curie–Weiss temperature is much rougher than an ordering temperature, and can have the wrong sign where couplings compete.", "A coupling's neighbours are the number of such pairs that an atom of its first site has, on average.", "With the same couplings, quantum spins S would have mean-field and Curie–Weiss temperatures (S + 1)/S times as large as these classical ones.", "With a U the couplings and magnons may still be too strong. Classical spins order too low, which can hide that in the temperature.", "An element's sites are numbered as they come in the structure.", "The values leave out spin–orbit coupling.", "The remaining notes are on the crystal's structure and ground state.", "Nearly all the compounds of Ra from which the hull is built are copies of like elements' compounds, so a missing competing phase is likelier than usual.", "In our tests on five chlorides and bromides, the gap in r²SCAN with a U was up to 1.5 eV too narrow. We have tested no fluoride, whose gap may be several eV too narrow.", "r²SCAN+U can choose the wrong magnetic order, or give one to a crystal that really has none."], "caution": "Some of these results are doubtful; see the notes after them.", "structure": {"cell": {"a": 5.825, "c": 21.244}, "sites": [["K", "3a", 0, 0, 0], ["Ra", "3a", 0, 0, 0.213], ["Ra", "3a", 0, 0, 0.4189], ["Ni", "3a", 0, 0, 0.6042], ["Ni", "3a", 0, 0, 0.8213], ["F", "9b", 0.1658, 0.8342, 0.3169], ["F", "9b", 0.1644, 0.8356, 0.5438], ["F", "9b", 0.1665, 0.8335, 0.7734]], "relaxed_in": "r²SCAN+U (U = 2.4 eV on Ni)", "starting_structure": "a guess, made by putting other elements into another crystal's structure, with its cell estimated from like compounds, by learned potentials and a fit to DFT's volumes"}, "values": {"curie_temperature_K": 32, "mean_field_temperature_K": 92, "curie_weiss_temperature_K": -98, "model_keeps_the_order": true, "magnon_bandwidth_meV": 24, "mean_spins_with_what_they_induce_μB": {"Ni1": 2.0, "Ni2": 2.0}, "chief_couplings": [{"pair": "Ni1–Ni2", "distance_Å": 4.17, "neighbours": 3, "spins": "opposed", "J_meV": -8.2}, {"pair": "Ni1–Ni2", "distance_Å": 7.43, "neighbours": 6, "spins": "opposed", "J_meV": 0.0}, {"pair": "Ni1–Ni1", "distance_Å": 5.83, "neighbours": 6, "spins": "parallel", "J_meV": -0.08}, {"pair": "Ni1–Ni1", "distance_Å": 7.84, "neighbours": 6, "spins": "parallel", "J_meV": 0.0}, {"pair": "Ni2–Ni2", "distance_Å": 5.83, "neighbours": 6, "spins": "parallel", "J_meV": -0.14}]}, "ground_state": {"method": "r²SCAN+U", "program": "dft", "energy_above_hull_meV_per_atom": 12, "magnetic_order": "ferrimagnetic"}, "notes_on_the_results": {"notes": ["They are fitted to E = −Σ J e·e over pairs of unit vectors, so a positive J favours parallel spins. There are 7 couplings, out to 7.8 Å, which take in those of longer bonds. Of the couplings, 2 are too small to tell from none, and taken as none. The fit has no separate term for one bond within that reach, at 7.84 Å, so its coupling is either missing or taken in by others. The fit misses the energies by 0.00 meV per spin, where those energies span 25 meV per spin.", "All of one atom's couplings add up to: Ni1 +24.1, Ni2 +23.7 meV. In such a sum each counts as positive where it favours this order. In the model, parallel spins lie 25 meV per spin above this order, with the structure held.", "This order isn't quite stable in the model, but cooling it in UppASD finds nothing that is lower by a thousandth of its energy.", "In one direction its order has next to no stiffness, since its layers or chains are hardly coupled or since couplings cancel, and a lone layer or chain of such spins never quite orders. So the Monte Carlo's figure is only an estimate: the temperature at which the order spreads across the finite sample that was simulated, or across one of its layers. Whether and where the real crystal orders would depend on its anisotropy and on quantum fluctuations, which are left out.", "The magnons are from linear spin-wave theory without anisotropy, and long waves travel at 8.5 km/s in the fastest direction. The long waves' speed in the slowest direction couldn't be settled.", "The remaining notes are on the crystal's structure and ground state.", "Its opposed Ni moments are equal, as in an antiferromagnet, and it counts as ferrimagnetic only because no symmetry relates their sites."]}, "run_times": {"this_property": ["r²SCAN+U single point, 5 runs (spin-polarised): from 39 s (14 atoms, 4×4×4 k-mesh) to 1.7 min (28 atoms, 32 k-points) on 4 vCPUs (Intel Xeon), summing to 5.2 min.", "r²SCAN+U single point, 9 runs (28 atoms, spin-polarised): from 34 s to 57 s (both of those: 24 k-points) on 16 vCPUs (Intel Xeon), summing to 6.5 min.", "UppASD, classical Heisenberg Monte Carlo temperature scan with the model's ground state and spin waves (2 spins and 18 couplings per cell, supercells of some thousands of spins): 24 s on 16 vCPUs (AMD EPYC).", "Together these used 2.2 vCPU-hours."]}}